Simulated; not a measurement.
{"formula": "TlTiF4", "space_group": "C2/c", "property": "effective masses", "method": {"name": "r²SCAN+U without spin–orbit coupling or phonons, as the bare bands' conductivity masses, averaged over each edge's carriers at 300 K", "program": "The DFT code and BoltzTraP2 26.3.1"}, "notes": ["A carrier's mass is the harmonic mean over directions.", "The distance to the next band is the least at one k-point, among the states within 0.1 eV of the edge.", "Spin–orbit coupling on its heavy atoms can change the masses markedly.", "The moments are held in their order, which a real crystal may have lost at 300 K. Another order, even of nearly the same energy, can halve or double a heavy mass.", "Values are capped at 50 mₑ. A heavier mass is only rough, and the interpolation's noise can make it far too light.", "These masses can depend strongly on the U, and with the same U two codes differed by a quarter in one of our tests. Real carriers in such a crystal may hop as small polarons, which are left out.", "Coordinates of k are in the reciprocal axes of the conventional cell.", "The remaining notes are on the crystal's structure and ground state.", "In our tests on five chlorides and bromides, the gap in r²SCAN with a U was up to 1.5 eV too narrow. We have tested no fluoride, whose gap may be several eV too narrow.", "With spin–orbit coupling a gap in r²SCAN+U is usually too narrow, so it needn't be nearer the real one than the gap without.", "r²SCAN+U can choose the wrong magnetic order, or give one to a crystal that really has none.", "A U can give moments to a compound with one d electron that really has none, as it does the metal SrVO₃, and VO₂, whose ions really pair."], "caution": "Some of these results are doubtful; see the notes after them.", "structure": {"cell": {"a": 13.408, "b": 5.304, "c": 5.552, "beta": 109.39}, "sites": [["Tl", "4e", 0, 0.2226, 0.25], ["Ti", "4c", 0.25, 0.25, 0], ["F", "8f", 0.1086, 0.367, 0.9207], ["F", "8f", 0.2082, 0.0545, 0.6669]], "relaxed_in": "r²SCAN+U (U = 1.4 eV on Ti)", "starting_structure": "a calculated one, made by putting other elements into a structure from the Materials Project or the Crystallography Open Database and relaxing it with the learned potential PET-OMat"}, "values": {"electron_mass_mₑ": 7.9, "electron_masses_by_direction_mₑ": {"at 24° from [10−1]": 5.9, "along b": 7.7, "at 22° from [101]": 13}, "electron_density_of_states_mass_mₑ": 9.9, "effective_density_of_conduction_states_at_300_K_per_cm3": 7.8e+20, "conduction_bottom_at": "near k = (0.29, 0.39, 0.36)", "distance_to_the_next_conduction_band_of_its_spin_eV": 0.0, "hole_mass_mₑ": 25, "hole_masses_by_direction_mₑ": {"along c": 11, "along b": 33, "normal to the bc plane": "over 50"}, "hole_density_of_states_mass_mₑ": 18, "effective_density_of_valence_states_at_300_K_per_cm3": 1.9e+21, "valence_top_at": "zone-boundary point k = (0, 0, 0.5)", "distance_to_the_next_valence_band_of_its_spin_eV": 2.61}, "ground_state": {"method": "r²SCAN+U", "program": "dft", "energy_above_hull_meV_per_atom": 0, "magnetic_order": "antiferromagnetic"}, "notes_on_the_results": {"notes": ["Holes, whose edge lies at the zone-boundary point k = (0, 0, 0.5): 11.1 mₑ along c, 32.9 along b and 720 normal to the bc plane, with a harmonic mean of 24.6. Their density-of-states mass, with all bands and valleys, is 17.7 mₑ. At the edge's own wavevector, the next band of its spin lies 3.42 eV lower. Among the states within 0.1 eV of the edge, that vertical distance falls to about 2.61 eV.", "HSE06 puts the conduction bottom at zone-boundary point k = (0.5, 0.5, −0.5), so the electrons' masses may differ from these."], "on_the_method": {"known_error": "We have no test on magnets or on bands as narrow as its electrons' and holes', whose masses depend strongly on the functional and the U, and whose real carriers often hop as small polarons."}}, "run_times": {"this_property": ["r²SCAN+U single point with band energies, 6 runs (12 atoms, 200 k-points, spin-polarised): from 13 s (bands at 1 k-point) to 40 s (bands at 320 k-points) on 16 vCPUs (Intel Xeon), summing to 2.9 min.", "BoltzTraP2, band interpolation and Boltzmann transport (12 atoms, 10 bands, 683 irreducible k-points): 12 s on 4 vCPUs (Intel Xeon).", "Together these used 46 vCPU-minutes."]}}